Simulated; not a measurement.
{"fragment": "NHNH", "formula": "H2N2", "face": "Pt(111)", "about": "Part of a network of reactions for the thermal atomic layer deposition of Pt on itself. The slab was cut from the crystal at rev-vdW-DF2's lattice (a = 3.954 Å), and is 6.8 Å thick, with its lowest 50% of atoms held. In rev-vdW-DF2's tests of this slab with Cl, CO and an adatom, a finer k-mesh than the energies' moved an energy of adsorption by up to 0.02 eV (1.5%), a wider cell (where the site was the same) by 0.03 eV (1.7%), and more held layers by 0.04 eV (2.7%), where the percentages are of those energies' mean size.", "method": "Plane-wave PAW DFT. rev-vdW-DF2 made the structures and vibrations, from starts that learned potentials proposed, and r²SCAN+rVV10, optB88-vdW and RPBE are single points on those structures. optB88-vdW is close kin to rev-vdW-DF2, so their agreement shows little, and RPBE has no dispersion, so it binds large fragments too weakly. A star marks what is adsorbed. Each fragment is alone in its cell on a clean face, where a film that grows is crowded and rough. Energies are electronic, with no zero-point energy unless they say so. The slab is Pt76, with its lowest 38 atoms held, in a cell of 1.29 nm² by 22.5 Å, with a dipole correction. Its k-mesh is 2×2 shifted for structures and 3×3 shifted for energies, which are extrapolated from a Gaussian smearing of 0.2 eV. Each energy had a search for lower electronic states. rev-vdW-DF2's also tested for a magnet, and the other methods have spin only where it found one. Free molecules and solids were relaxed in rev-vdW-DF2 too, in cells and meshes of their own, and each method has one cutoff for them and the slab. Atoms count as bonded within 1.22 times the sum of their covalent radii plus 0.1 Å, and hollows of different stacking aren't told apart. Wavenumbers are with the slab held still, so by the reduced mass the stretch of a bond to one of its atoms is too low, by up to about half where that atom is much the lighter.", "search": "The learned potential PET-MAD relaxed 40 starts, which were made by docking it at random sites. It then tried 16 changes to the lowest. Another learned potential relaxed 96 more starts. DFT relaxed 3 of the proposed structures.", "known_errors": ["Against 9 binding energies of H, O and small molecules on Ru, Rh and Ir, derived from measurements, the mean absolute error was 0.33 eV (29% of the mean size) in rev-vdW-DF2, 0.49 (43%) in r²SCAN+rVV10, 0.33 (29%) in optB88-vdW and 0.29 (25%) in RPBE. In rev-vdW-DF2, all of them were too strong. RPBE's error is mostly that of NH₃ and two alkanes, which it binds too weakly or not at all. In rev-vdW-DF2, 7 differences between them of over 0.2 eV (0.61 on average) were 25% off, and 100% had the right sign. So rev-vdW-DF2 missed our pass mark (0.2 eV and 25%, with differences under 50% off and 85% right in sign). Trends between faces are barely tested. No measured case had a halogen, a precursor or a large ligand, or was on Mo or a compound.", "A random 75 early fragments were searched again, about three times as hard and from another seed. In rev-vdW-DF2 that found a state over 0.1 eV lower (3% of a mean formation energy) in 6 of them, by at most 0.8 eV. The larger ones among them had had about 50 to 65 starts on PET-MAD, where later ones have 112."], "adsorption_energy_eV": {"reaction": "NHNH(g) → NHNH*", "rev-vdW-DF2": -1.62, "r²SCAN+rVV10": -1.97, "optB88-vdW": -1.51, "RPBE": -0.63, "range": "1.34 eV, 94% of their mean size (0.46 eV without RPBE)", "signs": "agree"}, "formation_energy_eV": {"reaction": "2 NH3(g) → NHNH* + 2 H2(g)", "rev-vdW-DF2": 1.63, "r²SCAN+rVV10": 1.61, "optB88-vdW": 1.67, "RPBE": 2.62, "range": "1.01 eV, 54% of their mean size (0.06 eV without RPBE)", "signs": "agree"}, "desorption": {"about": "Whole, by detailed balance with an ideal gas, assuming that every collision sticks with no barrier, on 15 sites a nm². It may react sooner. The adsorbate's atoms vibrate harmonically on a rigid slab, with imaginary modes and those under 50 cm⁻¹ raised to that, which understates the entropy of what is loosely bound.", "°C": [200, 300, 400], "rev-vdW-DF2_zero_point_change_on_adsorbing_eV": 0.08, "free_energy_of_adsorption_at_10_Pa_eV": {"rev-vdW-DF2": [-0.29, -0.03, 0.23], "r²SCAN+rVV10": [-0.65, -0.38, -0.12], "optB88-vdW": [-0.18, 0.08, 0.34], "RPBE": [0.69, 0.96, 1.22]}, "log10_rate_constant_per_s": {"rev-vdW-DF2": [1.0, 3.9, 5.8], "r²SCAN+rVV10": [-2.7, 0.7, 3.2], "optB88-vdW": [2.2, 4.8, 6.7], "RPBE": [11.5, 12.5, 13.2], "range": [14.2, 11.8, 10.0], "range_without_RPBE": [4.9, 4.1, 3.5]}}, "in_rev-vdW-DF2": {"bonded": "N to 2 Pt; N to 1 Pt", "bonds_to_the_slab_Å": {"N1–Pt(s)": [2.08, 2.13], "N3–Pt(s)": [2.01]}, "own_bonds_Å": {"N1–H2": 1.03, "N1–N3": 1.35, "N3–H4": 1.03}, "bader_charge_e": -0.22, "bader_charges_e": {"N1": -0.52, "H2": 0.41, "N3": -0.49, "H4": 0.39}, "work_function_eV": {"clean": 5.95, "with_it": 5.23}, "d_band_centre_of_the_bonded_atoms_when_clean_eV": -2.18, "largest_move_of_a_slab_atom_Å": 0.23, "wavenumbers_cm-1": "203 286 338 377 435 569 764 1116 1201 1348 3299 3310", "poses_and_their_eV_above_it_on_the_structures_mesh": [["N to 2 Pt; N to 1 Pt", 0.0], ["N to 1 Pt (×2)", 0.02], ["N to 1 Pt", 0.1]], "structure_Å": "N1 0.00 0.00 1.55; H2 0.30 -0.54 2.37; N3 -0.80 1.05 1.83; H4 -1.45 0.86 2.61; Pt(s) -0.91 -1.25 0.07; Pt(s) 1.39 0.46 0.06; Pt(s) -1.42 1.81 0.08"}, "run_times": ["a search for a fragment's poses with the learned potential PET-MAD (80 atoms): 99 s on 16 vCPUs (Intel Xeon).", "relaxations with a learned potential, and not DFT (80 atoms): 13 s on one shared H100.", "rev-vdW-DF2 relaxation of a slab, 4 runs (76 to 80 atoms): 85 to 313 s each on 16 vCPUs (AMD EPYC, Intel Xeon).", "rev-vdW-DF2 single point on a slab, with a search for lower electronic states, 4 runs (76 to 80 atoms): 46 to 482 s each on 16 vCPUs (AMD EPYC, Intel Xeon).", "r²SCAN+rVV10 single point on a slab, with a search for lower electronic states, 2 runs (76 to 80 atoms): 208 to 229 s each on 16 vCPUs (AMD EPYC).", "optB88-vdW single point on a slab, with a search for lower electronic states, 2 runs (76 to 80 atoms): 71 to 92 s each on 16 vCPUs (AMD EPYC).", "RPBE single point on a slab, with a search for lower electronic states, 2 runs (76 to 80 atoms): 64 to 78 s each on 16 vCPUs (AMD EPYC).", "rev-vdW-DF2 force constants of an adsorbate by finite differences in the DFT code (80 atoms): 858 s on 16 vCPUs (Intel Xeon)."]}